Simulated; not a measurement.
{"step": "SiO* → O* + Si*", "face": "IrAl(110)", "about": "Part of a survey of atoms and small clusters of C, B, Si and P, some with N or O, which a precursor or co-reactant might leave in the thermal atomic layer deposition of IrAl on itself. The slab was cut from the crystal at rev-vdW-DF2's lattice (a = 3.006 Å), and is 6.5 Å thick, with its lowest 50% of atoms held and Al and Ir outermost. In rev-vdW-DF2 it had the lowest surface energy, by only 1 to 3%, of 8 endings of 5 low-index faces that aren't polar, each in its smallest cell, at chemical potentials midway between those of the film's equilibria with its two neighbouring solids. In rev-vdW-DF2's tests of this slab with Cl, CO and an adatom, a finer k-mesh than the energies' moved an energy of adsorption by up to 0.04 eV (2.2%), a wider cell (where the site was the same) by 0.02 eV (1.0%), and more held layers by 0.08 eV (4.1%), where the percentages are of those energies' mean size.", "method": "Plane-wave PAW DFT in our DFT code. rev-vdW-DF2 made the structures and vibrations, from starts that learned potentials proposed, and r²SCAN+rVV10, optB88-vdW and RPBE are single points on those structures. optB88-vdW is close kin to rev-vdW-DF2, so their agreement shows little, and RPBE has no dispersion, so it binds large fragments too weakly. A star marks what is adsorbed. Each fragment is alone in its cell on a clean face, where a film that grows is crowded and rough. Energies are electronic, with no zero-point energy unless they say so. The slab is Al32Ir32, with its lowest 32 atoms held, in a cell of 1.02 nm² by 22.5 Å, with a dipole correction. Its k-mesh is 2×2 shifted for structures and 3×3 for energies, which are extrapolated from a Gaussian smearing of 0.2 eV. Each energy had a search for lower electronic states. rev-vdW-DF2's also tested for a magnet, and the other methods have spin only where it found one. Wavenumbers are with the slab held still, so by the reduced mass the stretch of a bond to one of its atoms is too low, by up to about half where that atom is much the lighter. Reactants and products are each at their lowest found, and apart, from runs that aren't among those timed here. Free molecules and solids were relaxed in rev-vdW-DF2 too, in cells and meshes of their own, and each method has one cutoff for them and the slab. Atoms count as bonded within 1.22 times the sum of their covalent radii plus 0.1 Å, and hollows of different stacking aren't told apart.", "search": "The learned potential PET-MAD began 18 scans and 40 guesses with the bonds half made, and refined the lowest, which it also tried at 24 other places. Another learned potential climbed from 32 copies of the lowest tops. DFT tried 1 of the lowest paths, and a lower one may exist. Moves between sites and conformers are taken to be faster than the step. One calculator jumped between all these structures, which is the likely cause of any warning on its trajectory's energy.", "known_errors": ["Against 15 barriers of small molecules on Ru, Rh, Ir and NiAl, derived from measurements (three are those of functionals that match molecular beams, one of them RPBE), the mean absolute error was 0.41 eV (46% of the mean size) in rev-vdW-DF2, 0.50 (55%) in r²SCAN+rVV10, 0.35 (39%) in optB88-vdW and 0.16 (18%) in RPBE. On average rev-vdW-DF2 put the 7 from the gas 0.56 eV (77%) too low, the 5 splittings on the surface 0.29 eV (31%) too low and the 3 recombinations 0.28 eV (22%) too high. In rev-vdW-DF2, 29 differences between them of over 0.2 eV (0.87 on average) were 58% off, and 86% had the right sign. So rev-vdW-DF2 missed our pass mark (0.2 eV and 25%, with differences under 50% off and 85% right in sign). RPBE met it. Trends between faces are barely tested. No measured case had a halogen, a precursor or a large ligand, or was on Mo or a silicide.", "No measured case had B, Si, P, a bare cluster or a C–C scission, and the error in an energy of formation grows with each atom.", "A random 162 steps were searched again on PET-MAD alone, about three times as hard and from another seed. In rev-vdW-DF2 its top was over 0.1 eV lower (about 14% of a typical barrier) in 24, and that much higher in 11. Only 10 of the lower ones were converged saddles that lead to the products, and those were at most 0.5 eV lower.", "As a test of the program alone, VASP made r²SCAN+rVV10 single points on the same structures for 1099 steps of smaller fragments without spin. Its barriers differed from our DFT code's by a mean 0.004 eV (0.6% of their mean size), and by at most 0.03."], "outcome": "On the lowest proposed path DFT couldn't converge this step's saddle, so the barrier is only an estimate, which may be too high or too low. The top is no stationary point: DFT relaxed it with its reacting coordinates held where PET-MAD's path was highest, and with springs on any other bond within the adsorbate that was about to part. ", "reaction_energy_eV": {"rev-vdW-DF2": 0.2, "r²SCAN+rVV10": 0.23, "optB88-vdW": 0.16, "RPBE": 0.57, "range": "0.41 eV, 141% of their mean size (0.07 eV without RPBE)", "signs": "agree"}, "in_rev-vdW-DF2": {"apart": {"SiO*": "Si to 2 Al and 2 Ir", "O*": "O to 2 Al and 1 Ir", "Si*": "Si to 2 Al and 2 Ir"}, "at_the_top": {"bonds_to_the_slab_Å": {"O1–Al(s)": [1.87, 1.95], "O1–Ir(s)": [2.27], "Si2–Ir(s)": [2.37, 2.43], "Si2–Al(s)": [2.88, 2.9]}, "own_bonds_Å": {"O1–Si2": 2.21}, "bader_charge_e": -0.61, "bader_charges_e": {"O1": -1.45, "Si2": 0.84}, "work_function_eV": {"clean": 5.22, "with_it": 5.12}, "d_band_centre_of_the_bonded_atoms_when_clean_eV": -1.69, "largest_move_of_a_slab_atom_Å": 0.19, "wavenumbers_cm-1": "105i 194 220 307 337 440", "structure_Å": "O1 0.00 0.00 1.11; Si2 -0.61 2.03 1.72; Al(s) -0.54 -1.58 0.12; Al(s) 1.27 0.74 -0.03; Ir(s) -1.59 0.92 -0.21; Al(s) -2.44 3.37 -0.09; Ir(s) 0.26 3.24 -0.13"}}, "notes": ["No barrier was sought between the gas and its adsorbed state."], "run_times": ["a search for a fragment's poses with the learned potential PET-MAD (66 atoms): 176 s on 16 vCPUs (Intel Xeon).", "a search for a step's saddles with the learned potential PET-MAD (66 atoms): 684 s on 16 vCPUs (Intel Xeon).", "rev-vdW-DF2 search for a saddle and its ends in our DFT code, with the learned potential PET-MAD choosing the steps, 2 runs (66 atoms): 261 to 747 s each on 16 vCPUs (AMD EPYC).", "rev-vdW-DF2 relaxation of a slab in our DFT code (64 atoms): 18 s on 16 vCPUs (AMD EPYC).", "rev-vdW-DF2 single point on a slab in our DFT code, with a search for lower electronic states, 3 runs (64 to 66 atoms): 18 to 181 s each on 16 vCPUs (AMD EPYC).", "r²SCAN+rVV10 single point on a slab in our DFT code, with a search for lower electronic states, 2 runs (64 to 66 atoms): 67 to 75 s each on 16 vCPUs (AMD EPYC).", "optB88-vdW single point on a slab in our DFT code, with a search for lower electronic states, 2 runs (64 to 66 atoms): 24 to 91 s each on 16 vCPUs (AMD EPYC, Intel Xeon).", "RPBE single point on a slab in our DFT code, with a search for lower electronic states, 2 runs (64 to 66 atoms): 18 s each on 16 vCPUs (AMD EPYC).", "searches for saddles and their ends with a learned potential, and not DFT (66 atoms): 15 s on one shared H100.", "rev-vdW-DF2 force constants of an adsorbate by finite differences in our DFT code (66 atoms): 220 s on 16 vCPUs (Intel Xeon)."]}